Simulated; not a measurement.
{"formula": "CeAg2UO2Se2", "space_group": "P4mm", "property": "orbital make-up of the electronic states", "method": {"name": "r²SCAN, with Löwdin's projections of the states", "program": "our DFT code", "known_error": "In our tests on 61 crystals, our DFT code and VASP agreed within 0.05 eV on a centre and 1 point on a share nine times in ten, but another choice of orbitals often changes a share by 10 to 60% of itself, and typically moves a centre by 0.1 eV, or by 0.3 for an early metal's d and 0.7 for a metal's p."}, "notes": ["Our DFT code projects the states on free atoms' orbitals, made orthogonal by Löwdin's method, and our own script averages over energy, so counts and shares are approximate.", "A shell's centre is the mean energy of the middle 80% of its filled states, over all its element's atoms, and its marks are the means around their 10% and 90% points. Its count includes its share of the bonds, so a formally empty shell has one too.", "What a shell has below the lowest energy that is counted, as in the 2s bands of N, O and F, is left out, so its count can be short.", "Energies are from the Fermi level, and states are counted down to −12 eV. A shell may have gaps between its marks, so its centre is a mean and needn't be a level. Weight in a distant band can pull a mark far out, and the centre too.", "In reality the 5f states of U are much changed by spin–orbit coupling and by correlation, which are left out, so their figures are only a rough guide.", "Densities of states are of both spins, and are converged to about 5%, except beside narrow peaks and in dips. Those at the Fermi level are averaged over about 0.1 eV, so beside a steep edge they take in its tail.", "The rest of the states lies in shells that aren't named, such as most elements' outer s, or in no orbital, as between the atoms. Most metals' empty p shells aren't projected on, so their neighbours' counts and shares take in part of that weight.", "The d shells of Ce and U are wide enough to take in part of the neighbours' states, so their weight in the filled states and at the Fermi level can be too high.", "These states are calculated without spin–orbit coupling, which would split Ce 4f and Se 4p.", "The remaining notes are on the crystal's structure and ground state.", "r²SCAN leaves the 4f electron of trivalent Ce at the Fermi level, which can make an insulator a metal. A partly filled 4f shell has several states in r²SCAN, and a calculation can end in one that is up to 0.1 eV per atom above the lowest.", "A partly filled 5f shell has several states in r²SCAN, and a calculation can end in one that is up to 0.1 eV per atom above the lowest, with another gap and another ranking of the magnetic orders.", "The ground state's moments on uranium are the spins alone, without the orbital moments that spin–orbit coupling brings. The real moments on uranium, and their order, may be quite different, or they may vanish.", "r²SCAN puts the filled 5f levels of uranium too high and the empty ones too low, which can close a gap, and then makes its magnetic order unreliable.", "r²SCAN can give a metal moments that are too large, or that the real one lacks, and can choose the wrong order."], "caution": "The crystal's structure or ground state is in some doubt; see the notes after the results.", "structure": {"cell": {"a": 4.041, "c": 9.454}, "sites": [["Ag", "2c", 0.5, 0, 0], ["Ce", "1a", 0, 0, 0.3719], ["U", "1b", 0.5, 0.5, 0.6323], ["O", "2c", 0.5, 0, 0.5067], ["Se", "1a", 0, 0, 0.797], ["Se", "1b", 0.5, 0.5, 0.2071]], "relaxed_in": "r²SCAN", "starting_structure": "a calculated one from the Open Quantum Materials Database"}, "values": {"filled_shells": {"Ag 4d": {"electrons_per_atom": 9.8, "centre_eV": -5.8, "lower_mark_eV": -6.9, "upper_mark_eV": -4.0}, "Ce 5d": {"electrons_per_atom": 1.3, "centre_eV": -5.61, "lower_mark_eV": -6.8, "upper_mark_eV": -3.1}, "Ce 4f": {"electrons_per_atom": 1.2, "centre_eV": -0.99, "lower_mark_eV": -4.6, "upper_mark_eV": -0.5}, "U 6d": {"electrons_per_atom": 1.5, "centre_eV": -5.53, "lower_mark_eV": -6.9, "upper_mark_eV": -1.8}, "U 5f": {"electrons_per_atom": 3.0, "centre_eV": -0.9, "lower_mark_eV": -4.5, "upper_mark_eV": -0.4}, "O 2p": {"electrons_per_atom": 4.7, "centre_eV": -5.65, "lower_mark_eV": -6.6, "upper_mark_eV": -4.5}, "Se 4p": {"electrons_per_atom": 4.7, "centre_eV": -4.45, "lower_mark_eV": -6.9, "upper_mark_eV": -2.8}}, "states_at_the_fermi_level_per_eV_per_atom": 0.24, "mean_states_per_eV_per_atom_in_ranges_from_the_fermi_level": {"−1.5 to 0 eV": 0.33, "−0.3 to 0 eV": 0.17, "0 to 0.3 eV": 0.59, "0 to 1.5 eV": 1.45}, "shares_at_the_fermi_level_percent": {"Ce 4f": 34, "U 5f": 24, "Se 4p": 9, "Ce 5d": 7, "U 6d": 4, "O 2p": 2, "Ag 4d": 1, "the rest": 20}, "states_at_the_fermi_level_per_eV_per_atom_of_its_element": {"Ag 4d": 0.007, "Ce 5d": 0.13, "Ce 4f": 0.64, "U 6d": 0.079, "U 5f": 0.46, "O 2p": 0.018, "Se 4p": 0.085}}, "ground_state": {"method": "r²SCAN", "program": "our DFT code", "energy_above_hull_meV_per_atom": 114, "magnetic_order": "ferromagnetic", "kind_of_order_is_decided_in_this_method": false}, "notes_on_the_results": {"notes": ["Within 1.5 eV of the Fermi level the density of states, per eV and atom and averaged over about 0.1 eV, is highest (3.35) at +1.30 eV. It stays above half of that from +1.07 to +1.48 eV. Unaveraged, it is under 0.002, as in a gap or a very light band, from about −2.13 to −0.98 eV.", "The remaining notes are on the crystal's structure and ground state.", "The magnetic order is undecided, since an order that lay near or below parallel spins in rougher runs has no final run on this structure.", "A distortion to a lower symmetry strains the crystal by up to 0.3% and shifts atoms by up to 0.02 Å, which is averaged out in the structure that is given.", "Spin–orbit coupling takes the ground state's density of states at the Fermi level from 0.24 to 0.13 per eV per atom."]}, "run_times": {"this_property": ["Our DFT code, r²SCAN single point with density of states (16 atoms, 180 k-points, 896-point k-mesh for the density of states, spin-polarised): 28 min on 16 vCPUs (Intel Xeon)."]}}